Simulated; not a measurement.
{"formula": "HfTiP2", "space_group": "P-6m2", "property": "relaxed structure and formation energy", "method": {"name": "r²SCAN", "program": "dft", "known_error": "On compounds other than oxides and halides in our tests, it missed measured formation enthalpies by 0.06 eV per atom and volumes by 1.6% on average. Its competing phases and elements may have used any of our builds. Put on one zero, their energies agreed within 0.13 meV per atom in nine of ten, but about one magnetic run in fifty ended in another state."}, "notes": ["A learned potential took the relaxation's first steps, and DFT finished it. No distortion of lower symmetry was looked for, except any that an order of spins or orbitals brings, so the crystal may be unstable against one.", "The values with spin–orbit coupling rest on a further run, with no atom moved. All the others leave it out.", "The hull is built from a list of measured and predicted phases of these elements, in the same method. Most of those were relaxed by a learned potential and then loosely by DFT, which in a few left the potential's cell as it was.", "In our tests the cohesive energies of 22 transition metals missed by 0.4 eV per atom on average, and a compound carries its elements' errors in proportion.", "The states at the Fermi level are averaged over about 0.1 eV.", "A label such as P1 counts that element's sites, in the structure's order.", "The formation energy is relative to hcp Hf, ω-Ti (lower in r²SCAN than its usual form) and black P (measured enthalpies usually start from red P or else from white P, which lies higher)."], "structure": {"cell": {"a": 3.589, "c": 12.002}, "sites": [["Hf", "2g", 0, 0, 0.361], ["Ti", "2h", "1/3", "2/3", 0.1284], ["P", "1a", 0, 0, 0], ["P", "1d", "1/3", "2/3", 0.5], ["P", "2i", "2/3", "1/3", 0.237]], "relaxed_in": "r²SCAN", "before_relaxation": {"source": "a calculated one from the Open Quantum Materials Database", "space_group": "P-6m2", "cell": {"a": 3.586, "c": 12.02}, "sites": [["Hf", "2g", 0, 0, 0.3606], ["Ti", "2h", "1/3", "2/3", 0.1282], ["P", "1a", 0, 0, 0], ["P", "1d", "1/3", "2/3", 0.5], ["P", "2i", "2/3", "1/3", 0.236]]}}, "values": {"formation_energy_eV_per_atom": -1.367, "energy_above_hull_meV_per_atom": 8, "cohesive_energy_eV_per_atom": 5.82, "band_gap_eV": 0.0, "states_at_fermi_level_per_eV_per_atom": 0.34, "unenhanced_sommerfeld_coefficient_mJ_per_K2_per_mol_of_atoms": 0.81, "density_g_per_cm3": 7.15, "volume_Å3_per_atom": 16.73, "magnetic_order": "none", "formation_energy_with_spin_orbit_eV_per_atom": -1.367, "band_gap_with_spin_orbit_eV": 0.0, "states_at_fermi_level_with_spin_orbit_per_eV_per_atom": 0.34, "dimensions_of_bonding": 3, "is_polar": false, "nearest_neighbours_Å": {"Ti–P": 2.45, "Hf–P": 2.55}, "neighbours": {"Hf": "6 P (3 at 2.55 and 3 at 2.66 Å), 7 Hf (1 at 3.34 and 6 at 3.59 Å) and 3 Ti at 3.48 Å [HfP₆ octahedron, angles 85 to 93°]", "Ti": "6 P (3 at 2.45 and 3 at 2.58 Å), 1 Ti at 3.08 Å and 3 Hf at 3.48 Å [TiP₆ octahedron, angles 88 to 94°]", "P1": "6 Ti at 2.58 Å", "P2": "6 Hf at 2.66 Å", "P3": "3 Ti at 2.45 Å and 3 Hf at 2.55 Å"}, "lowest_mixture_of_other_formulas": [{"formula": "HfP", "space_group": "P6_3/mmc", "share_of_atoms": 0.5, "formation_energy_eV_per_atom": -1.437, "structure_is_from": "the Materials Project"}, {"formula": "TiP", "space_group": "P6_3/mmc", "share_of_atoms": 0.5, "formation_energy_eV_per_atom": -1.314, "structure_is_from": "the Materials Project"}], "energy_above_that_mixture_meV_per_atom": 8}, "notes_on_the_results": {"notes": ["Through its 6 P, Hf shares a face with 1 Hf, edges with 6 Hf and 3 Ti, and corners with 6 Hf (Hf–P–Hf 134°) and 3 Ti. Through its 6 P, Ti shares a face with 1 Ti, edges with 3 Hf and 6 Ti, and corners with 3 Hf and 6 Ti (Ti–P–Ti 133°).", "Another structure of this formula, one from OQMD in space group P6_3mc, lies 3 meV per atom below the crystal, which counts as a tie, and has nearly the same volume.", "No lower state came from starting with parallel or opposed spins."]}, "run_times": {"relaxation_and_ground_state": ["The learned potential PET-MAD, first guess at the structure, which DFT may not use (8 atoms): 8 s on 4 vCPUs (AMD EPYC).", "r²SCAN single point, 9 runs: from 10 s (8 atoms, 400 k-points, light settings) to 66 s (16 atoms, 200 k-points, spin-polarised, light settings) on 4 vCPUs (Intel Xeon), summing to 3.7 min.", "r²SCAN single point, 2 runs (16 atoms, spin-polarised, light settings): 28 s (150 k-points) and 44 s (200 k-points) on 16 vCPUs (Intel Xeon).", "r²SCAN relaxation (8 atoms, 484 k-points, 5 steps): 34 s on 4 vCPUs (Intel Xeon).", "r²SCAN single point with band energies (8 atoms, 484 k-points, bands at 148 k-points): 46 s on 4 vCPUs (Intel Xeon).", "r²SCAN single point with density of states (8 atoms, 192 k-points, 1,536-point k-mesh for the density of states): 26 s on 4 vCPUs (Intel Xeon).", "r²SCAN+SOC single point with density of states (8 atoms, 192 k-points, 1,536-point k-mesh for the density of states): 19 s on 16 vCPUs (Intel Xeon).", "Together these used 47 vCPU-minutes."]}}